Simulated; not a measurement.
{"formula": "LaBi3Mn8O20", "space_group": "Pm", "property": "relaxed structure and formation energy", "method": {"name": "r²SCAN+U (U = 1.7 eV on Mn)", "program": "dft", "known_error": "On oxides and halides with a U in our tests, it missed measured formation enthalpies by 0.03 eV per atom and volumes by 1% on average. Its competing phases and elements may have used any of our builds. Put on one zero, their energies agreed within 0.13 meV per atom in nine of ten, but about one magnetic run in fifty ended in another state."}, "notes": ["A learned potential took the relaxation's first steps, and DFT finished it. No distortion of lower symmetry was looked for, except any that an order of spins or orbitals brings, so the crystal may be unstable against one.", "The values with spin–orbit coupling rest on a further run, with no atom moved and the spins started along c. All the others leave it out. In our tests on four compounds of Pb, formation energies lay 0.12 eV per atom below measured enthalpies on average without the coupling, and 0.03 below with it.", "The hull is built from a list of measured and predicted phases of these elements, in the same method. Most of those were relaxed by a learned potential and then loosely by DFT, which in a few left the potential's cell as it was.", "The energies of the metals with a U, and of O₂, F₂ and Cl₂, each have a shift that is fitted to measured formation enthalpies.", "A label such as Bi1 counts that element's sites, in the structure's order.", "Our list of phases has no other structure of this formula, so none was compared.", "The relaxed crystal is itself among the listed phases, one from the Materials Project.", "Its gap is called direct or indirect in the zone of the magnetic cell, which is twice as large as the crystal's primitive cell and folds its bands.", "In our tests on oxides, the gap in r²SCAN with a U missed measured ones by 0.5 eV on average, and was about as often too wide as too narrow.", "r²SCAN+U can choose the wrong magnetic order, or give one to a crystal that really has none."], "caution": "Some of these results are doubtful; see the notes after them.", "values": {"formation_energy_eV_per_atom": -2.018, "energy_above_hull_meV_per_atom": 0, "band_gap_eV": 1.48, "gap_is_direct": false, "least_direct_gap_eV": 1.58, "density_g_per_cm3": 6.73, "volume_Å3_per_atom": 11.76, "magnetic_order": "antiferromagnetic", "kind_of_order_is_decided_in_this_method": true, "net_moment_μB_per_formula_unit": 0.0, "formation_energy_with_spin_orbit_eV_per_atom": -1.969, "band_gap_with_spin_orbit_eV": 1.43, "dimensions_of_bonding": 3, "is_polar": true, "nearest_neighbours_Å": {"Mn–O": 1.86, "Bi–O": 2.26, "La–O": 2.42}, "neighbours": {"La": "8 O at 2.42 to 2.63 Å", "Bi1, Bi2 and Bi3": "8 O at 2.26 to 2.79 Å", "Mn1, Mn2, Mn3 and Mn4": "5 O at 1.91 to 2.13 Å [MnO₅ square pyramid]", "Mn5 and Mn6": "6 O at 1.86 to 1.96 Å [MnO₆ octahedron, angles 80 to 98°]", "O1, O2, O12 and O13": "2 Mn at 1.92 to 1.95 Å (100 to 124° apart), 1 Bi at 2.35 to 2.51 Å and 1 La at 2.42 to 2.63 Å", "O3, O4 and O10": "2 Mn at 1.92 to 1.96 Å (99 to 100° apart) and 2 Bi at 2.36 to 2.51 Å", "O5, O6 and O8": "3 Mn (2 at 1.86 to 1.89 and 1 at 2.12 to 2.13 Å, the nearest two 95 to 96° apart)", "O7": "3 Mn (2 at 1.88 and 1 at 2.06 Å)", "O9": "2 Mn at 1.90 and 1.91 Å (124° apart), 1 La at 2.46 Å and 1 Bi at 2.66 Å", "O11 and O14": "2 Mn at 1.91 to 1.93 Å (123 to 124° apart) and 2 Bi (1 at 2.26 to 2.29 and 1 at 2.74 to 2.79 Å)"}, "shortest_distances_of_other_pairs_Å": {"Mn–Mn": 2.77, "Bi–Mn": 3.3, "La–Mn": 3.4, "La–Bi": 3.71, "Bi–Bi": 3.71}, "lowest_mixture_of_other_formulas": [{"formula": "BiMn2O5", "space_group": "Pbam", "share_of_atoms": 0.75, "formation_energy_eV_per_atom": -1.814, "structure_is_from": "the Materials Project"}, {"formula": "LaMn2O5", "space_group": "Pbam", "share_of_atoms": 0.25, "formation_energy_eV_per_atom": -2.631, "structure_is_from": "the Materials Project"}], "energy_above_that_mixture_meV_per_atom": 0}, "structure": {"cell": {"a": 7.589, "b": 5.768, "c": 8.6, "beta": 90.13}, "sites": [["La", "1a", -0.0027, 0, -0.0003], ["Bi", "1a", 0.1985, 0, 0.502], ["Bi", "1a", 0.5063, 0, 0.1677], ["Bi", "1a", 0.6927, 0, 0.6623], ["Mn", "1b", 0.2694, 0.5, 0.1812], ["Mn", "1b", 0.4495, 0.5, 0.4821], ["Mn", "1b", 0.7613, 0.5, 0.9817], ["Mn", "1b", 0.9474, 0.5, 0.6824], ["Mn", "2c", 0.3573, 0.2589, 0.8337], ["Mn", "2c", 0.8572, 0.2595, 0.3335], ["O", "1a", 0.0095, 0, 0.2807], ["O", "1a", 0.2052, 0, 0.7756], ["O", "1a", 0.5122, 0, 0.8872], ["O", "1a", 0.7021, 0, 0.3877], ["O", "1b", 0.0042, 0.5, 0.2613], ["O", "1b", 0.2123, 0.5, 0.7641], ["O", "1b", 0.5057, 0.5, 0.9012], ["O", "1b", 0.7138, 0.5, 0.4037], ["O", "2c", 0.2549, 0.2525, 0.0347], ["O", "2c", 0.3588, 0.2838, 0.3325], ["O", "2c", 0.4671, 0.2526, 0.6314], ["O", "2c", 0.7487, 0.2503, 0.1308], ["O", "2c", 0.8535, 0.2851, 0.8315], ["O", "2c", 0.9692, 0.2536, 0.5332]], "relaxed_in": "r²SCAN+U (U = 1.7 eV on Mn)", "before_relaxation": {"source": "a calculated one from the Materials Project", "space_group": "Pm", "cell": {"a": 7.669, "b": 5.866, "c": 8.678, "beta": 90.08}, "sites": [["La", "1a", 0, 0, 0], ["Bi", "1a", 0.2025, 0, 0.4992], ["Bi", "1a", 0.5093, 0, 0.1671], ["Bi", "1a", 0.6976, 0, 0.6647], ["Mn", "1b", 0.2666, 0.5, 0.1809], ["Mn", "1b", 0.4515, 0.5, 0.4829], ["Mn", "1b", 0.7604, 0.5, 0.9817], ["Mn", "1b", 0.9503, 0.5, 0.6815], ["Mn", "2c", 0.3579, 0.258, 0.833], ["Mn", "2c", 0.8575, 0.2584, 0.3337], ["O", "1a", 0.0116, 0, 0.2793], ["O", "1a", 0.2051, 0, 0.7742], ["O", "1a", 0.5137, 0, 0.8888], ["O", "1a", 0.7017, 0, 0.3885], ["O", "1b", 0.0032, 0.5, 0.2599], ["O", "1b", 0.2117, 0.5, 0.7603], ["O", "1b", 0.5049, 0.5, 0.9033], ["O", "1b", 0.7117, 0.5, 0.4047], ["O", "2c", 0.251, 0.2524, 0.0347], ["O", "2c", 0.3577, 0.2821, 0.333], ["O", "2c", 0.4696, 0.2502, 0.6304], ["O", "2c", 0.7474, 0.248, 0.1297], ["O", "2c", 0.8562, 0.2828, 0.8321], ["O", "2c", 0.9692, 0.2509, 0.5344]]}}, "notes_on_the_results": {"notes": ["Through its 8 O, La shares edges with 3 Bi and 6 Mn, and corners with 2 Bi and 4 Mn. Through its 8 O, Bi1 shares edges with 3 Bi and 6 Mn, and corners with 2 La and 4 Mn. Through its 8 O, Bi2 shares edges with 2 La, 1 Bi and 6 Mn, and corners with 2 Bi and 4 Mn. Through its 8 O, Bi3 shares edges with 1 La, 2 Bi and 6 Mn, and corners with 2 Bi and 4 Mn. Through its 5 to 6 O, each Mn shares edges with 0 to 2 La, 0 to 3 Bi and 1 to 2 Mn, and corners with 0 to 2 La, 0 to 4 Bi and 4 Mn (Mn–O–Mn 123 to 132°).", "The formation energy is relative to double hcp La, rhombohedral Bi, Mn's fitted energy and O₂'s fitted energy.", "Occupations of the d shells' natural orbitals, out of 1 for each spin, with U = 1.7 eV on Mn: Mn1, majority 0.99 × 3, 0.96, 0.47 and minority 0.26, 0.12, 0.09, 0.08 × 2; Mn2, majority 0.99 × 3, 0.97, 0.47 and minority 0.26, 0.12, 0.09, 0.08, 0.07; Mn3, majority 0.99 × 3, 0.96, 0.48 and minority 0.25, 0.13, 0.09, 0.08 × 2; Mn4, majority 0.99 × 3, 0.97, 0.47 and minority 0.25, 0.12, 0.09, 0.08, 0.07. Other sites are left out.", "The electrons with a U may settle in several states, and this is the lowest that a search found in this cell."]}, "run_times": {"relaxation_and_ground_state": ["The learned potential PET-OMat, first guess at the structure, which DFT may not use (32 atoms): 10 s on 4 vCPUs (Intel Xeon).", "r²SCAN+U single point, 59 runs (spin-polarised): from 14 s (64 atoms, 8 k-points, light settings) to 2.8 min (64 atoms, 64 k-points) on 16 vCPUs (AMD EPYC), summing to 36 min.", "r²SCAN+U search for the lowest filling of the orbitals (32 atoms, 8 k-points, spin-polarised, light settings): 67 s on 4 vCPUs (AMD EPYC).", "r²SCAN+U search for the lowest filling of the orbitals (64 atoms, 6 k-points, spin-polarised, light settings): 57 s on 16 vCPUs (AMD EPYC).", "r²SCAN+U relaxation, 5 runs (spin-polarised, 6 steps): from 38 s (32 atoms, 24 k-points) to 78 s (64 atoms, 12 k-points) on 16 vCPUs (AMD EPYC), summing to 4.6 min.", "r²SCAN+U single point with band energies, 4 runs (64 atoms, spin-polarised): from 51 s (8 k-points, bands at 12 k-points) to 3.7 min (64 k-points, bands at 37 k-points) on 16 vCPUs (AMD EPYC), summing to 11 min.", "r²SCAN+U+SOC single point with band energies (64 atoms, 8 k-points, bands at 12 k-points): 2.8 min on 16 vCPUs (AMD EPYC).", "Together these used 15 vCPU-hours."]}}